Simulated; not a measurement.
{"formula": "Al5As3S3", "space_group": "Pmm2", "property": "point defect", "of": {"defect": "As on S's site", "site": ["S", "2h", 0.5, 0.3367, 0.2687]}, "method": {"name": "r²SCAN supercell at one k-point, searched from several starting structures in PBEsol, corrected for its size, and set against HSE06's band edges", "program": "VASP 6.6.1, with our DFT code for the band edges and the permittivity, and pydefect 0.10.1 for the correction"}, "notes": ["Only the nearest neighbours are listed, so longer bonds may be left out.", "The remaining notes are on the crystal's structure and ground state.", "The gap in r²SCAN is typically 20 to 30% too narrow, by our tests."], "caution": "Some of these results are doubtful; see the notes after them.", "structure": {"cell": {"a": 3.878, "b": 11.617, "c": 5.583}, "sites": [["Al", "1a", 0, 0, 0], ["Al", "2g", 0, 0.3462, 0.0311], ["Al", "2h", 0.5, 0.1755, 0.5045], ["As", "1c", 0.5, 0, 0.2621], ["As", "2g", 0, 0.178, 0.7641], ["S", "1b", 0, 0.5, 0.8066], ["S", "2h", 0.5, 0.3367, 0.2687]], "relaxed_in": "r²SCAN", "starting_structure": "a calculated one, made by putting other elements into a structure from the Materials Project or the Crystallography Open Database and relaxing it with the learned potential PET-OMat"}, "values": {"host_band_gap_eV": 2.31, "stable_charges": [0, -1], "transition_levels": [{"charges": "0/-1", "above_valence_band_eV": 0.85, "below_conduction_band_eV": 1.45}], "formation_energy_with_fermi_level_at_valence_band_top_eV": {"0": 1.08, "-1": 1.94}, "formation_energy_with_fermi_level_in_mid_gap_eV": 0.78, "growth_for_these_energies": {"favours_the_defect": "most", "chemical_potentials_from_elements_at_0_K_eV": {"As": 0.0, "S": -1.24}, "in_equilibrium_with": ["the phases into which the crystal would decompose, in its place", "elemental As", "solid AlAs from the Materials Project", "solid Al₂S₃ from the Materials Project"]}, "opposite_growth": {"chemical_potentials_from_elements_at_0_K_eV": {"As": -1.25, "S": -2.07}, "in_equilibrium_with": ["the phases into which the crystal would decompose, in its place", "elemental Al", "solid AlAs from the Materials Project", "solid Al₂S₃ from the Materials Project"], "adds_to_formation_energy_eV": 0.42}, "unpaired_electrons": {"0": 1, "-1": 0}, "capture_of_a_carrier": {"charge_before": 0, "captures": "electron", "zero_phonon_line_eV": 1.45, "relaxation_energy_eV": 0.52, "mean_phonon_energy_meV": 30, "huang_rhys_factor": 17.3, "classical_barrier_to_nonradiative_capture_eV": 0.41, "emission_peak_if_radiative_eV": 0.93, "emission_width_at_300_K_eV": 0.41}}, "ground_state": {"method": "r²SCAN", "program": "our DFT code", "energy_above_hull_meV_per_atom": 25, "magnetic_order": "none"}, "notes_on_the_results": {"notes": ["Charges from +1 to −1 were calculated, in a supercell of 55 atoms whose images lie 9.6 Å apart. There, at one mean-value k-point, away from Γ, VASP relaxed ten defect structures with PBEsol, and then, with r²SCAN, the best at each charge that the defect held. A relaxation stops, often at its first step in the second functional, once it is predicted to gain under 4 meV more in the first or 8 meV in the second, and that gain is counted. One that runs out of steps may have up to 50 meV left. The size correction (after Kumagai and Oba) uses a static permittivity of 8.0 to 9.6 by axis. Of two sites it is on the one that is lowest at a charge of −1, by 0.98 eV in PBEsol. Its other charges were started only there, and on another site its levels may differ.", "Aligned by the mean electrostatic potential, HSE06's valence-band top lies 0.27 eV below r²SCAN's, and its conduction-band bottom 0.07 eV above r²SCAN's, whose gap is 1.97 eV with the supercell's settings. Unless it is said below, a deep level stays put while those edges move, so its depth changes by that edge's shift.", "No positive state was found to be stable in the gap (though the crossing (+1/0) lies only 0.24 eV inside the valence band).", "At a charge of −1, it has 3 Al at 2.37 to 2.41 Å, where S had 3 Al at 2.29 to 2.35 Å, and lies 0.3 Å off the site. At a charge of 0, with one unpaired electron and 71% of the atoms' spin on one As, it has 3 Al at 2.42 to 2.46 Å, where S had 3 Al at 2.29 to 2.35 Å.", "These energies put the crystal 25 meV per atom above its competing phases of other formulas, which is within the functional's error, so it is taken as level with them, which narrows the chemical potentials' range or fixes them.", "At a charge of 0 the defect can capture an electron from the conduction-band bottom, which frees 1.45 eV. The atoms then move, by 3.9 amu^½ Å in mass-weighted distance, and give 0.52 eV to phonons, so the emission peaks at 0.93 eV. Of that relaxation, 0.09 eV is the correction for the cell's size, mostly for the ions' polarisation beyond it. The motion and its forces are only those within the cell. By the forces that set off that motion, the phonons' mean energy is 30 meV, and so the Huang–Rhys factor is 17. That makes the band 0.30 eV wide at half its height in the cold, and 0.41 eV at 300 K. The two states' parabolas cross 0.41 eV up, which is the classical barrier to capture without light. Any error in HSE06's gap passes into these energies. Stiff modes rule the phonons' mean energy, so the Huang–Rhys factor is a lower bound. In our tests in GaN, this method's emission peaks were 0.15 to 0.9 eV too low.", "These numbers aren't settled, and are only for information. With the Fermi level at the valence-band top, the formation energy came out at 1.32 eV at a charge of +1.", "With the Fermi level less than 0.37 eV below the conduction-band bottom its energy is below zero, so it would form until it had pushed the Fermi level back."], "on_the_method": {"known_error": "This sort of defect wasn't checked systematically, but donors' levels deeper than 0.1 eV were 0.4 eV from measured ones on average, and anion vacancies' 0.6 eV; formation energies were 0.5 eV off for Schottky and Frenkel pairs, nearly all in halides, and a like calculation of neutral oxygen vacancies was 0.8 eV off."}}, "run_times": {"this_property": ["Our DFT code, r²SCAN single point (11 atoms, 32 k-points): 7 s on 4 vCPUs (AMD EPYC).", "Our DFT code, HSE06 single point with band energies (11 atoms, 32 k-points, bands at 4 k-points): 83 s on 16 vCPUs (AMD EPYC).", "Our DFT code, r²SCAN single point with band energies (11 atoms, 72 k-points, bands at 4 k-points): 14 s on 4 vCPUs (AMD EPYC).", "Our DFT code, r²SCAN DFPT Γ-point phonons, permittivity and Born charges with their ground state (11 atoms, 64 k-points, further k-points of its own for the field's response): 47 s on 16 vCPUs (AMD EPYC).", "pydefect, finite-size charge corrections, 11 runs: 2 to 3 s each on 4 vCPUs, summing to 23 s.", "Its runs, timed or not, include those on the perfect crystal, and any on an element, but not those behind its hull of competing phases."]}}